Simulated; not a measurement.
{"formula": "CoCrF6", "space_group": "P-1", "property": "lattice thermal conductivity", "of": {"temperature_K": 600}, "method": {"name": "the phonons' Boltzmann equation with three-phonon, four-phonon and isotope scattering but none by spins, and wave-like tunnelling between branches, on forces from r²SCAN+U", "program": "The DFT code, phono3py 4.13 and FourPhonon 1.3, with our own scripts for the force constants", "known_error": "In our test of r²SCAN near 300 K on 7 crystals with such strongly damped phonons, it was typically a factor of 1.4 from the measured value, and mostly too low. None of those was a metal or a magnet, or held hydrogen."}, "notes": ["The crystal is taken as perfectly ordered, and any mixing of its elements on one kind of site, as in a solid solution, would usually lower the conductivity, and greatly if their masses differ widely.", "The conductivity is a mean over directions, for the perfect lattice as it is at 0 K, whether or not that survives to this temperature.", "The force constants were fitted to the forces in 178 randomly displaced supercells, with Born charges found by perturbation theory with PBEsol+U, on the crystal as relaxed in that, with a U of 3.32 eV on Co and 2.8 eV on Cr.", "The forces are those of the ferrimagnetic state that was calculated, at 0 K. Heat that the spins carry is left out, and so is their scattering of phonons. That scattering would lower the lattice's part, above all where the spins are disordered. In our test at 300 K, MnF₂, MnO and MnTe, and NiO and Fe₂O₃ with a U, came out at 0.7 to 1.4 times their measured conductivities, but Cr₂O₃ at 3.4 times.", "The strongest bonds set the cubic forces' share, which says little of a loosely held atom.", "The carriers' medians are weighted by the heat that each mode carries, and that of the free path needn't be the product of the other two. These medians follow whichever modes still carry the heat, so more scattering can raise them.", "Branches are counted from the lowest at each wavevector.", "The phonons' mesh has 1,331 wavevectors, and a listed mode's share of the heat is that of all its equivalent wavevectors together. The modes nearest Γ also stand for the longer waves that the mesh misses, so their shares, and those of the lowest frequencies, depend on the mesh.", "Tunnelling between branches is in the conductivity, and is left out of the shares of the heat and of the medians.", "An element's sites are numbered in the order in which the structure lists them.", "The heat capacity and the diffusivity too are the vibrations' alone.", "Wavevectors q are in the reciprocal axes of the conventional cell.", "The remaining notes are on the crystal's structure and ground state.", "In our tests on five chlorides and bromides, the gap in r²SCAN with a U was up to 1.5 eV too narrow. We have tested no fluoride, whose gap may be several eV too narrow.", "r²SCAN+U can choose the wrong magnetic order, or give one to a crystal that really has none.", "With a U, an order of the d orbitals can distort a crystal far more than it really does."], "caution": "Some of these results are doubtful; see the notes after them.", "structure": {"cell": {"a": 4.873, "b": 4.903, "c": 5.255, "alpha": 62.89, "beta": 62.55, "gamma": 60.7}, "sites": [["Co", "1a", 0, 0, 0], ["Cr", "1h", 0.5, 0.5, 0.5], ["F", "2i", 0.1208, 0.3788, 0.7535], ["F", "2i", 0.2462, 0.8736, 0.257], ["F", "2i", 0.3872, 0.7489, 0.7462]], "relaxed_in": "r²SCAN+U (U = 2.3 eV on Co and 1 eV on Cr)", "starting_structure": "a calculated one, made by putting other elements into a structure from the Materials Project or the Crystallography Open Database and relaxing it with the learned potential PET-OMat"}, "values": {"conductivity_W_per_m_K": 4.8, "conductivity_by_axis_W_per_m_K": {"a": 4.0, "b": 4.3, "c": 5.7}, "principal_conductivities_W_per_m_K": [4.0, 4.3, 6.0], "isotopically_pure_conductivity_W_per_m_K": 4.8, "conductivity_in_100_nm_grains_W_per_m_K": 4.2, "conductivity_by_axis_within_one_100_nm_grain_W_per_m_K": {"a": 3.6, "b": 3.8, "c": 4.9}, "frequency_below_which_heat_is_carried_in_100_nm_grains_cm-1": {"50%": 97, "90%": 328}, "percent_of_heat_by_the_lowest_three_branches_in_100_nm_grains": 73, "lattice_thermal_diffusivity_mm2_per_s": 1.4, "isochoric_heat_capacity_MJ_per_m3_K": 3.38, "heat_carriers": {"median_free_path_nm": 7.8, "median_speed_km_per_s": 3.4, "median_lifetime_ps": 2.2, "percent_of_heat_capacity_that_carries_half_the_heat": 2.4}, "frequency_below_which_heat_is_carried_cm-1": {"50%": 88, "90%": 301}, "percent_of_heat_by_frequency_cm-1": {"0 to 50": 24, "50 to 100": 34, "100 to 150": 19, "150 to 200": 6, "200 to 250": 5, "250 to 300": 2, "300 to 350": 3, "350 to 400": 3, "over 400": 4}, "percent_of_heat_by_branch": {"1": 30, "2": 29, "3": 18, "4": 1, "5": 2, "6": 2, "7 to 24": 19}, "modes_that_carry_the_most_heat": [{"branch": 3, "at": "q = (0, 0, 1/11)", "equivalent_wavevectors": 2, "frequency_cm-1": 40, "speed_km_per_s": 5.9, "lifetime_ps": 17, "percent_of_heat": 1.7}, {"branch": 3, "at": "q = (1/11, 0, 0)", "equivalent_wavevectors": 2, "frequency_cm-1": 33, "speed_km_per_s": 5.8, "lifetime_ps": 14, "percent_of_heat": 1.5}, {"branch": 2, "at": "q = (1/11, 1/11, 1/11)", "equivalent_wavevectors": 2, "frequency_cm-1": 31, "speed_km_per_s": 5.7, "lifetime_ps": 14, "percent_of_heat": 1.3}, {"branch": 3, "at": "q = (1/11, 1/11, 1/11)", "equivalent_wavevectors": 2, "frequency_cm-1": 34, "speed_km_per_s": 5.1, "lifetime_ps": 14, "percent_of_heat": 1.1}, {"branch": 1, "at": "q = (1/11, 1/11, 1/11)", "equivalent_wavevectors": 2, "frequency_cm-1": 27, "speed_km_per_s": 5.6, "lifetime_ps": 11, "percent_of_heat": 1.1}, {"branch": 1, "at": "q = (0, 1/11, 1/11)", "equivalent_wavevectors": 2, "frequency_cm-1": 22, "speed_km_per_s": 3.5, "lifetime_ps": 30, "percent_of_heat": 1.0}, {"branch": 2, "at": "q = (0, 1/11, 0)", "equivalent_wavevectors": 2, "frequency_cm-1": 30, "speed_km_per_s": 5.3, "lifetime_ps": 12, "percent_of_heat": 1.0}, {"branch": 1, "at": "q = (1/11, 0, 0)", "equivalent_wavevectors": 2, "frequency_cm-1": 27, "speed_km_per_s": 5.0, "lifetime_ps": 13, "percent_of_heat": 1.0}], "heat_capacity_weighted_anharmonic_linewidth_percent_of_frequency": 4.7, "cubic_forces_at_classical_thermal_displacements_percent_of_harmonic": 27, "four_phonon_percent_of_heat_carrying_phonons_scattering": 14, "tunnelling_percent_of_conductivity": 14}, "ground_state": {"method": "r²SCAN+U", "program": "dft", "energy_above_hull_meV_per_atom": 0, "magnetic_order": "ferrimagnetic"}, "notes_on_the_results": {"notes": ["Those differ slightly, which adds to the error of any difference between the runs, and can by itself fail a check.", "The direction of the lowest principal value lies 8° from a.", "The conductivity would be 15% higher without four-phonon scattering, and 1% lower in the relaxation-time approximation.", "Our own correction for the longest sound waves, which phono3py's mesh samples poorly, gives 8% of the conductivity.", "The grains' walls are taken to scatter every phonon. The conductivity in grains includes 0.68 W/(m K) of tunnelling, which was calculated again with the walls' scattering added to the modes' widths. The values by axis within one grain include tunnelling.", "Tunnelling isn't calculated again for the mean values without four-phonon scattering and with one isotope of each element, but is held at 0.67 W/(m K).", "By the fitted force constants, the lowest optical mode at Γ is 137 cm⁻¹, with 100% of its kinetic energy on F (48% on F2 and 42% on F1); and the lowest mode of the waves that double the cell, at q = (0, 1/2, 1/2), is 79 cm⁻¹, with 41% of its kinetic energy on F (21% on F1 and 20% on F2), 32% on Co and 27% on Cr. A mode can be low because its atoms are heavy, so these shares needn't show which atom is held most loosely.", "At 600 K its phonons are strongly damped. Heat then also shifts their frequencies, which is left out, and can change the value by a third or more.", "A separate calculation of its harmonic spectrum, by frozen waves, found no imaginary mode at its own wavevectors.", "The remaining notes are on the crystal's structure and ground state.", "The crystal's relaxation began in space group R-3 with 8 atoms in the primitive cell, and didn't keep that symmetry."]}, "run_times": {"this_property": ["Drawing of randomly displaced supercells: 2 s on 4 vCPUs (AMD EPYC).", "r²SCAN+U single point, 175 runs (spin-polarised): from 12 s (24 atoms, 24 k-points) to 3.8 min (40 atoms, 50 k-points) on 16 vCPUs (AMD EPYC), summing to 2.6 h.", "r²SCAN+U single point, 4 runs (24 atoms, 18 k-points, spin-polarised): 39 to 82 s each on 4 vCPUs (AMD EPYC), summing to 3.8 min.", "r²SCAN+U single point, 3 runs (spin-polarised): from 76 s (32 atoms, 18 k-points) to 12 min (40 atoms, 16 k-points) on 16 vCPUs (AMD EPYC), summing to 21 min.", "PBEsol+U single point, 4 runs (8 atoms, spin-polarised): from 7 s (60 k-points, light settings) to 16 s (5×5×5 k-mesh) on 4 vCPUs (AMD EPYC), summing to 43 s.", "PBEsol+U single point (8 atoms, 480 k-points, spin-polarised): 14 s on 16 vCPUs (AMD EPYC).", "PBEsol+U search for the lowest filling of the orbitals, 2 runs (8 atoms, 3×3×3 k-mesh, spin-polarised, light settings): 5 to 23 s each on 4 vCPUs (AMD EPYC).", "PBEsol+U relaxation, 2 runs (8 atoms, spin-polarised): 21 s (6×6×6 k-mesh, 7 steps) and 22 s (448 k-points, 2 steps) on 16 vCPUs (AMD EPYC).", "PBEsol+U single point with band energies, 3 runs (8 atoms, 448 k-points, spin-polarised): from 12 s (bands at 59 k-points) to 21 s (bands at 656 k-points) on 16 vCPUs (AMD EPYC), summing to 48 s.", "PBEsol+U DFPT permittivity and Born charges with their ground state (8 atoms, 294 k-points, further k-points of its own for the field's response, spin-polarised): 2.6 min on 16 vCPUs (AMD EPYC).", "phono3py and FourPhonon, phonon Boltzmann transport with three-phonon scattering and randomly sampled four-phonon processes, after a fit of force constants to given forces (8 atoms, 1,331 three-phonon q-points): 11 min on 16 vCPUs (Intel Xeon).", "Together these used 52 vCPU-hours."]}}